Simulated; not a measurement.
{"formula": "Hf2TiB2", "space_group": "Immm", "property": "relaxed structure and formation energy", "method": {"name": "r²SCAN", "program": "dft", "known_error": "On alloys and other crystals with few anions or none in our tests, it missed measured formation enthalpies by 0.05 eV per atom and volumes by 1.5% on average. Its competing phases and elements may have used any of our builds. Put on one zero, their energies agreed within 0.13 meV per atom in nine of ten, but about one magnetic run in fifty ended in another state."}, "notes": ["A learned potential took the relaxation's first steps, and DFT finished it. No distortion of lower symmetry was looked for, except any that an order of spins or orbitals brings, so the crystal may be unstable against one.", "The values with spin–orbit coupling rest on a further run, with no atom moved. All the others leave it out.", "The hull is built from a list of measured and predicted phases of these elements, in the same method. Most of those were relaxed by a learned potential and then loosely by DFT, which in a few left the potential's cell as it was.", "In our tests the cohesive energies of 22 transition metals missed by 0.4 eV per atom on average, and a compound carries its elements' errors in proportion.", "The states at the Fermi level are averaged over about 0.1 eV.", "The formation energy is relative to hcp Hf, ω-Ti (lower in r²SCAN than its usual form) and α-rhombohedral B.", "Our list of phases has no other structure of this formula, so none was compared."], "structure": {"cell": {"a": 3.371, "b": 5.066, "c": 8.099}, "sites": [["Hf", "4i", 0, 0, 0.303], ["Ti", "2b", 0, 0.5, 0.5], ["B", "4g", 0, 0.3186, 0]], "relaxed_in": "r²SCAN", "before_relaxation": {"source": "a calculated one from the Alexandria database", "space_group": "Immm", "cell": {"a": 3.383, "b": 5.082, "c": 8.094}, "sites": [["Hf", "4i", 0, 0, 0.3026], ["Ti", "2b", 0, 0.5, 0.5], ["B", "4g", 0, 0.3192, 0]]}}, "values": {"formation_energy_eV_per_atom": -0.604, "energy_above_hull_meV_per_atom": 74, "cohesive_energy_eV_per_atom": 6.56, "band_gap_eV": 0.0, "states_at_fermi_level_per_eV_per_atom": 0.34, "unenhanced_sommerfeld_coefficient_mJ_per_K2_per_mol_of_atoms": 0.8, "density_g_per_cm3": 10.24, "volume_Å3_per_atom": 13.83, "magnetic_order": "none", "formation_energy_with_spin_orbit_eV_per_atom": -0.606, "band_gap_with_spin_orbit_eV": 0.0, "states_at_fermi_level_with_spin_orbit_per_eV_per_atom": 0.35, "dimensions_of_bonding": 3, "is_polar": false, "nearest_neighbours_Å": {"B–B": 1.84, "Ti–B": 2.33, "Hf–B": 2.5}, "neighbours": {"Hf": "6 B (4 at 2.50 and 2 at 2.94 Å), 4 Ti (2 at 2.98 and 2 at 2.99 Å) and 7 Hf (4 at 3.16, 1 at 3.19 and 2 at 3.37 Å)", "Ti": "4 B at 2.33 Å, 8 Hf (4 at 2.98 and 4 at 2.99 Å) and 2 Ti at 3.37 Å", "B": "1 B at 1.84 Å, 2 Ti at 2.33 Å and 6 Hf (4 at 2.50 and 2 at 2.94 Å)"}, "lowest_mixture_of_other_formulas": [{"formula": "TiB", "space_group": "Pnma", "share_of_atoms": 0.4, "formation_energy_eV_per_atom": -0.893, "structure_is_from": "the Materials Project"}, {"formula": "HfB2", "space_group": "P6/mmm", "share_of_atoms": 0.3, "formation_energy_eV_per_atom": -1.07, "structure_is_from": "the Materials Project"}, {"formula": "Hf", "share_of_atoms": 0.3}], "energy_above_that_mixture_meV_per_atom": 74}, "notes_on_the_results": {"notes": ["No lower state came from starting with parallel or opposed spins."]}, "run_times": {"relaxation_and_ground_state": ["The learned potential PET-MAD, first guess at the structure, which DFT may not use (5 atoms): 11 s on 4 vCPUs (AMD EPYC).", "r²SCAN single point, 8 runs: from 5 s (5 atoms, 144 k-points, spin-polarised) to 19 s (5 atoms, 576 k-points, spin-polarised, light settings) on 4 vCPUs, summing to 81 s.", "r²SCAN single point, 3 runs (10 atoms, 288 k-points, spin-polarised, light settings): 11 to 28 s each on 16 vCPUs, summing to 50 s.", "r²SCAN relaxation (5 atoms, 576 k-points, 6 steps): 13 s on 4 vCPUs (AMD EPYC).", "r²SCAN single point with band energies (5 atoms, 648 k-points, bands at 478 k-points): 16 s on 4 vCPUs (AMD EPYC).", "r²SCAN single point with density of states (5 atoms, 324 k-points, 2,592-point k-mesh for the density of states): 21 s on 4 vCPUs (Intel Xeon).", "r²SCAN+SOC single point with density of states (5 atoms, 324 k-points, 2,592-point k-mesh for the density of states): 16 s on 16 vCPUs (Intel Xeon).", "Together these used 27 vCPU-minutes."]}}